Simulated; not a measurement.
{"formula": "MgCd2ZnO4", "space_group": "Imma", "property": "Bader charges", "method": {"name": "r²SCAN, with Bader's analysis of the density", "program": "our DFT code", "known_error": "In our tests on over 100 crystals, our DFT code's and VASP's mean charges of an element differed by 0.01 e in the median, and by about 0.3 e at most, in perchlorates, where our DFT code's match a calculation with all the electrons."}, "notes": ["Sites are numbered by element in the order of the structure's list, and are given only where an element's atoms differ by 0.05 e or more.", "A Bader charge is not an oxidation state: in a salt it's usually smaller, and in an alloy it also counts how the atoms share the space.", "Our own script averages the atoms' charges, and gives any maximum of the density on a bond between two like atoms of a non-metal or metalloid to those atoms.", "The remaining notes are on the crystal's structure and ground state.", "The gap of an oxide of Zn, Cd, In or tetravalent Sn in r²SCAN is often half the real one."], "values": {"mean_charges_e": {"Mg": 1.75, "Cd": 1.23, "Zn": 1.32, "O": -1.38}, "charges_of_unlike_sites_e": {"O1": -1.42, "O2": -1.35}, "mean_basin_volumes_Å3": {"Mg": 4.8, "Cd": 13.3, "Zn": 9.0, "O": 12.4}}, "structure": {"cell": {"a": 6.327, "b": 6.345, "c": 8.975}, "sites": [["Mg", "4c", 0.25, 0.25, 0.25], ["Cd", "4a", 0, 0, 0], ["Cd", "4d", 0.25, 0.25, 0.75], ["Zn", "4b", 0, 0, 0.5], ["O", "8h", 0, 0.0206, 0.2577], ["O", "8i", 0.2314, 0.25, 0.4894]], "relaxed_in": "r²SCAN", "starting_structure": "a calculated one from the Alexandria database"}, "ground_state": {"method": "r²SCAN", "program": "our DFT code", "energy_above_hull_meV_per_atom": 77, "magnetic_order": "none"}, "run_times": {"this_property": ["Our DFT code, r²SCAN single point with Bader charges (16 atoms, 6×6×6 k-mesh): 23 s on 4 vCPUs (AMD EPYC)."]}}